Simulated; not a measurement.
{"formula": "Gd2USe5", "space_group": "Pnma", "property": "electric field gradients and quadrupole couplings", "method": {"name": "r²SCAN", "program": "dft", "known_error": "In our tests on 74 crystals, none a known magnet or with a U, 83 quadrupole couplings lay typically 10% from the measured ones, but small ones can be far off, and in four salts with nearly degenerate d orbitals Fe's Mössbauer splittings were mostly 1.6 to 3 times too large."}, "notes": ["The gradients are for atoms at rest. Vzz is the tensor's principal value of largest size. A coupling is the size of eQVzz/h, for the isotope's tabulated quadrupole moment Q (Stone, IAEA, INDC(NDS)-0833, 2021). A site's number counts its element's sites in the structure's order.", "Spin–orbit coupling is left out, which can move the gradients at and beside Gd and U. In our tests it moved some heavy elements' by next to nothing, and Bi's in Bi₂Se₃ by over half.", "The gradient at Gd is less sure than the known error says: in our tests on three metals, Gd's was 0.4 to 1.6 times the measured one.", "The gradients are those of the magnetic state, whose order, uneven filling of the orbitals or slight distortion can give a site a gradient or an asymmetry that the structure's symmetry forbids. Where it makes a site's atoms differ, the largest is given. An NQR line leaves out the hyperfine field of that order, which would split it.", "The remaining notes are on the crystal's structure and ground state.", "A partly filled 5f shell has several states in r²SCAN, and a calculation can end in one that is up to 0.1 eV per atom above the lowest, with another gap and another ranking of the magnetic orders.", "The ground state's moments on uranium are the spins alone, without the orbital moments that spin–orbit coupling brings. The real moments on uranium, and their order, may be quite different, or they may vanish.", "r²SCAN puts the filled 5f levels of uranium too high and the empty ones too low, so the real gap may be much wider than r²SCAN's.", "The ground state's band edges weren't searched for again with spin–orbit coupling, so its gap with that may be too wide. The ground state's two gaps alone don't show whether spin–orbit coupling has inverted the bands.", "With spin–orbit coupling a gap in r²SCAN is usually too narrow, unless the bands are inverted, so it needn't be nearer the real one than the gap without.", "r²SCAN can choose the wrong magnetic order, or give one to a crystal that really has none."], "caution": "Some of these results are doubtful; see the notes after them.", "values": {"sites": {"Gd": {"Vzz_1e21_V_per_m2": 7.24, "asymmetry": 0.9, "Vzz_axis": "at 60° to its shortest bond (to Se)", "isotope": "155Gd", "quadrupole_coupling_size_MHz": 222, "highest_NQR_line_MHz": 125}, "U": {"Vzz_1e21_V_per_m2": null}, "Se1": {"Vzz_1e21_V_per_m2": -6.86, "asymmetry": 0.38}, "Se2": {"Vzz_1e21_V_per_m2": 5.01, "asymmetry": 0.79}, "Se3": {"Vzz_1e21_V_per_m2": -5.6, "asymmetry": 0.1}, "Se4": {"Vzz_1e21_V_per_m2": -5.82, "asymmetry": 0.18}}}, "structure": {"cell": {"a": 12.313, "b": 8.353, "c": 7.807}, "sites": [["Gd", "8d", 0.1797, 0.0028, 0.0144], ["U", "4c", 0.4891, 0.25, 0.0791], ["Se", "4c", -0.0003, 0.25, 0.0385], ["Se", "4c", 0.2163, 0.25, 0.2971], ["Se", "4c", 0.3169, 0.25, 0.8255], ["Se", "8d", 0.1002, 0.0453, 0.6613]], "relaxed_in": "r²SCAN", "starting_structure": "a calculated one from the Materials Project"}, "ground_state": {"method": "r²SCAN", "program": "dft", "energy_above_hull_meV_per_atom": 8, "magnetic_order": "antiferromagnetic", "kind_of_order_is_decided_in_this_method": false}, "notes_on_the_results": {"notes": ["In 10²¹ V/m², Vzz comes out as +13.6 (asymmetry 0.78) at U. That isn't given as a value, since the f shell may be partly filled, and this calculation can't be relied on for which of its orbitals are filled.", "Where the asymmetry is near 1, Vzz's sign and axis say little.", "The remaining notes are on the crystal's structure and ground state.", "The magnetic order is undecided, since the lowest states are too close to rank with confidence.", "The gap depends on the order: in r²SCAN and on the same k-points, another state, with a net moment of 2.0 μB per formula unit, has a gap that is 0.07 eV narrower."]}, "run_times": {"this_property": ["r²SCAN single point with electric field gradients (32 atoms, 64 k-points, spin-polarised): 20 min on 16 vCPUs (AMD EPYC)."]}}